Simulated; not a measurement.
{"formula": "HoCoO3", "space_group": "Pnma", "property": "orbital make-up of the electronic states", "method": {"name": "r²SCAN+U (U = 2.3 eV on Co), with Löwdin's projections of the states", "program": "our DFT code", "known_error": "In our tests on eleven compounds of Cr to Ni, VASP's U, which acts on other orbitals than our DFT code's, gave the d states 1 to 9 points more of the valence edge, in one made the lowest empty state another band's, and moved the d states' centre up by up to 0.4 eV and the anion's p down by up to 0.6 in the five where those were compared, while another choice of orbitals often changes a share by 10 to 60% of itself."}, "notes": ["Our DFT code projects the states on free atoms' orbitals, made orthogonal by Löwdin's method, and our own script averages over energy, so counts and shares are approximate.", "A shell's centre is the mean energy of the middle 80% of its filled states, over all its element's atoms, and its marks are the means around their 10% and 90% points. Its count includes its share of the bonds, so a formally empty shell has one too.", "What a shell has below the lowest energy that is counted, as in the 2s bands of N, O and F, is left out, so its count can be short.", "Energies are from the valence-band top, and states are counted down to −12 eV. A shell may have gaps between its marks, so its centre is a mean and needn't be a level. Weight in a distant band can pull a mark far out, and the centre too.", "The U lowers the filled states of the shell that it acts on and raises the empty ones, so these figures depend on its size.", "The shares of the highest filled and the lowest empty state are means over any states that are degenerate with them. Those within 0.3 eV can differ, since a flatter band nearby can outweigh that state.", "The rest of the states lies in shells that aren't named, such as most elements' outer s, or in no orbital, as between the atoms. Most metals' empty p shells aren't projected on, so their neighbours' counts and shares take in part of that weight.", "The d shell of Ho is wide enough to take in part of the neighbours' states, so its weight in the filled states can be too high.", "The remaining notes are on the crystal's structure and ground state.", "Ho is calculated as trivalent, with its 4f electrons held in the core, so their moment and levels are left out. Its PAW file is pslibrary's, regenerated with an added f projector that was set by agreement with VASP.", "In a compound of low-spin Fe, Co or Ni without moments, the gap in r²SCAN+U can be too wide as well as too narrow."], "caution": "The crystal's structure or ground state is in some doubt; see the notes after the results.", "values": {"filled_shells": {"Ho 5d": {"electrons_per_atom": 1.2, "centre_eV": -3.19, "lower_mark_eV": -5.3, "upper_mark_eV": -0.8}, "Co 3d": {"electrons_per_atom": 7.1, "centre_eV": -2.18, "lower_mark_eV": -4.6, "upper_mark_eV": -0.2}, "O 2p": {"electrons_per_atom": 4.9, "centre_eV": -2.65, "lower_mark_eV": -5.0, "upper_mark_eV": -0.4}}, "shares_within_0.3_eV_of_the_valence_band_top_percent": {"O 2p": 53, "Co 3d": 43, "Ho 5d": 2, "the rest": 2}, "shares_within_0.3_eV_of_the_conduction_band_bottom_percent": {"Co 3d": 79, "O 2p": 14, "Ho 5d": 1, "the rest": 6}, "shares_of_the_highest_filled_state_percent": {"O 2p": 51, "Co 3d": 45, "Ho 5d": 2, "the rest": 1}, "shares_of_the_lowest_empty_state_percent": {"Co 3d": 83, "O 2p": 10, "Ho 5d": 2, "the rest": 5}}, "structure": {"cell": {"a": 5.403, "b": 7.334, "c": 5.105}, "sites": [["Ho", "4c", 0.0714, 0.25, 0.4805], ["Co", "4a", 0, 0, 0], ["O", "4c", 0.4725, 0.25, 0.6], ["O", "8d", 0.1991, 0.5503, 0.6935]], "relaxed_in": "r²SCAN+U (U = 2.3 eV on Co)", "starting_structure": "a measured one from the Crystallography Open Database"}, "ground_state": {"method": "r²SCAN+U", "program": "our DFT code", "energy_above_hull_meV_per_atom": 0, "magnetic_order_without_4f_moments": "none"}, "notes_on_the_results": {"notes": ["The remaining notes are on the crystal's structure and ground state.", "Learned potentials relaxed some other structures of this formula and put them higher, and DFT didn't calculate them, so one may still be lower."]}, "run_times": {"this_property": ["Our DFT code, r²SCAN+U single point with density of states (20 atoms, 100 k-points, 880-point k-mesh for the density of states): 43 s on 16 vCPUs (AMD EPYC)."]}}